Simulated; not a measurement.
{"series": "Na in the voids of amorphous mononitrides", "what_changes": "the metal", "about": "These values are gathered from the members' own records, and the series may have further members that aren't given here. A pair of members is compared in the methods that have both. The methods disagree on it if two put it in opposite orders, each by more than any stated margin, and it's otherwise too close to tell if one is within that margin. Signs are counted likewise. A percentage is null where the mean size is within the margin. Agreement between methods doesn't show that they're right.", "quantities": [{"quantity": "the mean solution energy of an extra atom that was put into a void, against its element, in eV", "methods_and_checks": ["Plane-wave PAW DFT, on paths that a learned potential proposed, in cells of 100 to 120 atoms that learned potentials quenched. The other methods are single points on them, and PBEsol's and RPBE's are scaled to their own volumes. This missed its check. It rests on three loose measurements of Cu's activation energy, with a mark of 25% on average. The last probably includes the energy of solution, and our mean top over the element is 58% under it. We found no value that we could use for amorphous Ta–N, Ta–Si–N, Ti–Si–N, W–N or a carbide. In 32 scored cases in metallic glasses the same barrier was on average 53% off, and too low in all. So these single hops' barriers and rates shouldn't be taken for those of long-range diffusion. No solution energy was checked. Sites differ, so in nitrides and carbides a case's mean solution energy has a standard error of about 0.24 eV (34% of its typical size), and its mean barrier one of 0.23 eV (18%). In other hosts those are 0.16 eV (26%) and 0.18 eV (16%)."], "members": [{"member": "amorphous TiN", "note": "Its record has doubts on 3 of 4 places.", "r²SCAN": 1.06, "PBEsol": 0.98, "RPBE": 1.25}, {"member": "amorphous VN"}, {"member": "amorphous NbN", "note": "Its record has doubts on 3 of 6 places.", "PBEsol": 1.02, "RPBE": 1.26}, {"member": "amorphous MoN", "note": "In 1 of 6 places it took a host atom's site. Its record has doubts on 1 of 6 places.", "RPBE": 0.45}, {"member": "amorphous TaN", "note": "Its record has doubts on 2 of 6 places.", "PBEsol": 0.7}, {"member": "amorphous WN", "note": "Its record has doubts on 1 of 6 places.", "RPBE": 0.09}]}, {"quantity": "the mean barrier of the lowest single hop that was found from where it came to rest, in eV", "methods_and_checks": ["Plane-wave PAW DFT, on paths that a learned potential proposed, in cells of 100 to 120 atoms that learned potentials quenched. The other methods are single points on them, and PBEsol's and RPBE's are scaled to their own volumes. This missed its check. It rests on three loose measurements of Cu's activation energy, with a mark of 25% on average. The last probably includes the energy of solution, and our mean top over the element is 58% under it. We found no value that we could use for amorphous Ta–N, Ta–Si–N, Ti–Si–N, W–N or a carbide. In 32 scored cases in metallic glasses the same barrier was on average 53% off, and too low in all. So these single hops' barriers and rates shouldn't be taken for those of long-range diffusion. No solution energy was checked. Sites differ, so in nitrides and carbides a case's mean solution energy has a standard error of about 0.24 eV (34% of its typical size), and its mean barrier one of 0.23 eV (18%). In other hosts those are 0.16 eV (26%) and 0.18 eV (16%)."], "members": [{"member": "amorphous TiN", "note": "Its record has doubts on 3 of 4 places.", "r²SCAN": 1.67, "PBEsol": 1.72, "RPBE": 1.56}, {"member": "amorphous VN"}, {"member": "amorphous NbN", "note": "Its record has doubts on 3 of 6 places.", "r²SCAN": 1.76, "PBEsol": 1.86, "RPBE": 1.6}, {"member": "amorphous MoN", "note": "In 1 of 6 places it took a host atom's site. Its record has doubts on 1 of 6 places.", "r²SCAN": 1.19, "PBEsol": 1.12, "RPBE": 1.1}, {"member": "amorphous TaN", "note": "Its record has doubts on 2 of 6 places.", "r²SCAN": 2.06, "PBEsol": 2.05, "RPBE": 1.93}, {"member": "amorphous WN", "note": "Its record has doubts on 1 of 6 places.", "PBEsol": 1.93, "RPBE": 1.84}]}, {"quantity": "the mean energy at that hop's top, against the guest's element, in eV", "methods_and_checks": ["Plane-wave PAW DFT, on paths that a learned potential proposed, in cells of 100 to 120 atoms that learned potentials quenched. The other methods are single points on them, and PBEsol's and RPBE's are scaled to their own volumes. This missed its check. It rests on three loose measurements of Cu's activation energy, with a mark of 25% on average. The last probably includes the energy of solution, and our mean top over the element is 58% under it. We found no value that we could use for amorphous Ta–N, Ta–Si–N, Ti–Si–N, W–N or a carbide. In 32 scored cases in metallic glasses the same barrier was on average 53% off, and too low in all. So these single hops' barriers and rates shouldn't be taken for those of long-range diffusion. No solution energy was checked. Sites differ, so in nitrides and carbides a case's mean solution energy has a standard error of about 0.24 eV (34% of its typical size), and its mean barrier one of 0.23 eV (18%). In other hosts those are 0.16 eV (26%) and 0.18 eV (16%)."], "members": [{"member": "amorphous TiN", "note": "Its record has doubts on 3 of 4 places.", "r²SCAN": 2.72, "PBEsol": 2.7, "RPBE": 2.81}, {"member": "amorphous VN"}, {"member": "amorphous NbN", "note": "Its record has doubts on 3 of 6 places.", "r²SCAN": 2.75, "PBEsol": 2.88, "RPBE": 2.86}, {"member": "amorphous MoN", "note": "In 1 of 6 places it took a host atom's site. Its record has doubts on 1 of 6 places.", "r²SCAN": 1.34, "PBEsol": 1.27, "RPBE": 1.55}, {"member": "amorphous TaN", "note": "Its record has doubts on 2 of 6 places.", "r²SCAN": 2.77, "PBEsol": 2.76, "RPBE": 2.92}, {"member": "amorphous WN", "note": "Its record has doubts on 1 of 6 places.", "PBEsol": 1.6, "RPBE": 1.93}]}]}